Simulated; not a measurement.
{"material": "amorphous Ca₀.₈Hf₀.₂O₁.₂ on GaN", "family": "amorphous insulators on GaN and silicon carbide", "design": {"channel": "GaN", "host": "Ca", "guest": "Hf", "share": 0.2, "nitrogen": 0}, "what": "one cell of amorphous Ca₀.₈Hf₀.₂O₁.₂", "formula": "Ca40Hf10O60", "method": "Quenched from the melt with the learned potential PET-MAD, which also gave the vibrations, and relaxed with its cell in r²SCAN (our DFT code). The gap with vibrations is from one snapshot, so its difference from the gap at rest is noisy. A gap is at Γ. It passes over one filled level for every 20 anions, and up to as many empty ones that are spread over fewer than ten atoms. Our DFT code is version 0.2.0, and VASP is version 6.6.1, in our patched build r10. PET-MAD gives forces in two ways, as the gradient of its energy and by a quicker direct prediction, which needn't agree with it. This cell was quenched with the gradient, and the glasses in the method's own check against measurements with the direct forces. The optical permittivity is from r²SCAN in VASP.", "check_against_measurements": {"summary": "Barriers for holes were compared with 18 photoemission values from three groups, mostly of simple oxides on GaN. A change of insulator within one group's values was 0.63 eV off, against 1.03 eV for predicting no change, but among the metal oxides alone it was hardly better than predicting no change. Barriers for electrons failed the same check (1.6 eV off, no better than no change), and oxynitrides, the interface's own dipole and the other properties are unchecked.", "properties": {"barrier for holes": {"bar": "missed, with an error in a change of 0.63 eV, where 0.5 was allowed and predicting no change gives 1.03", "least_change_taken_as_resolved": "0.65 eV"}}, "failed": {"barrier for electrons": "an error in a change of 1.63 eV, against a bar of 0.50 and 1.60 for predicting no change"}}, "known_limit": "Against 12 measured cases on GaN and SiC, ten of this method's conduction edges were within about 0.8 eV, as often high as low. MgO's was about 3 eV too low, and that of an oxide of Al and Ti 1.5 eV too high. So a change in the barrier for electrons between insulators was no better than predicting none.", "caveats": ["By our own rule, a cell is partly crystallised if its cations' strongest Bragg peak is over half a perfect crystal's. Glassy ones have 0.15 to 0.4 of it, and some lie between.", "The hybrid's gaps of these glasses can miss those of real films by about 2 eV either way. Silica's is 9.9 eV against a measured 8.9 (Afanas'ev and Stesmans, 2000), and MgO's barriers on GaN are 2.3 eV for holes and 0.1 for electrons, against a measured 1.2 and 2.8 (Supardan and colleagues, 2019)."], "quench_ps": 13.8, "partly_crystallised": false, "density_g_cm3": 4.361, "optical_permittivity_zz": 3.422, "gap_ev": {"r2scan": 3.678, "hse06": 4.655, "dielectric_dependent_pbe0": 5.76, "dielectric_dependent_pbe0_with_vibrations": 5.335}, "cations": {"Ca": {"anions_around": 5.625, "median_bond_angstrom": 2.363}, "Hf": {"anions_around": 5.7, "median_bond_angstrom": 2.07}}, "largest_force_left_ev_angstrom": 0.059, "structure_from_learned_potential": {"lattice_angstrom": [[11.88, 0.0, 0.0], [0.0, 11.88, 0.0], [0.0, 0.0, 11.88]], "sites_fractional": [["Ca", 0.6272, 0.9091, 0.0565], ["O", 0.1668, 0.7319, 0.7844], ["Hf", 0.8681, 0.7999, 0.0213], ["Ca", 0.5819, 0.5226, 0.6447], ["O", 0.343, 0.7328, 0.9834], ["O", 0.7662, 0.5164, 0.5038], ["O", 0.8117, 0.8759, 0.4314], ["Ca", 0.5205, 0.1329, 0.761], ["Hf", 0.5017, 0.4071, 0.9137], ["O", 0.7871, 0.8709, 0.1551], ["Hf", 0.1102, 0.6814, 0.2672], ["O", 0.1537, 0.2851, 0.6955], ["O", 0.0046, 0.5772, 0.6342], ["O", 0.9026, 0.3437, 0.0453], ["Ca", 0.0461, 0.8973, 0.8162], ["Ca", 0.7771, 0.2413, 0.6371], ["Ca", 0.1536, 0.725, 0.0019], ["O", 0.0109, 0.7759, 0.1361], ["Ca", 0.3402, 0.3809, 0.6766], ["Ca", 0.7918, 0.0469, 0.8665], ["O", 0.7007, 0.6568, 0.316], ["Ca", 0.0965, 0.4151, 0.553], ["Ca", 0.7217, 0.7192, 0.5192], ["O", 0.0439, 0.8095, 0.3815], ["Ca", 0.7658, 0.2514, 0.1527], ["O", 0.4638, 0.5009, 0.7837], ["O", 0.0075, 0.3522, 0.3857], ["O", 0.2439, 0.7829, 0.2221], ["O", 0.1209, 0.5084, 0.8992], ["Ca", 0.3424, 0.6453, 0.801], ["Ca", 0.6091, 0.4991, 0.3991], ["O", 0.9278, 0.9521, 0.9637], ["O", 0.366, 0.0695, 0.8722], ["O", 0.9995, 0.8442, 0.6315], ["Ca", 0.011, 0.1682, 0.3671], ["Ca", 0.2371, 0.3842, 0.9979], ["O", 0.7137, 0.401, 0.7156], ["Ca", 0.8593, 0.7448, 0.2787], ["O", 0.3751, 0.0811, 0.1457], ["O", 0.5007, 0.8891, 0.2051], ["O", 0.2614, 0.5472, 0.6228], ["Ca", 0.7489, 0.6177, 0.8815], ["Ca", 0.44, 0.8025, 0.5745], ["O", 0.9684, 0.581, 0.2648], ["O", 0.9302, 0.3538, 0.6239], ["Ca", 0.2602, 0.0416, 0.5681], ["Ca", 0.3525, 0.6172, 0.1304], ["Ca", 0.0162, 0.3376, 0.8258], ["Ca", 0.0163, 0.1475, 0.6521], ["O", 0.602, 0.0103, 0.8974], ["Ca", 0.6301, 0.8526, 0.7697], ["O", 0.1743, 0.9097, 0.9812], ["O", 0.6243, 0.0398, 0.3852], ["Ca", 0.3308, 0.8983, 0.0979], ["Ca", 0.3054, 0.8956, 0.8369], ["Ca", 0.4631, 0.2191, 0.4873], ["O", 0.2456, 0.2831, 0.3954], ["Ca", 0.0384, 0.217, 0.0915], ["O", 0.8238, 0.6366, 0.0663], ["O", 0.1465, 0.0734, 0.2441], ["O", 0.6175, 0.1427, 0.5961], ["O", 0.1647, 0.5691, 0.1401], ["O", 0.3574, 0.31, 0.8627], ["O", 0.5219, 0.6508, 0.4951], ["O", 0.6115, 0.8684, 0.5688], ["O", 0.2694, 0.8525, 0.5269], ["O", 0.6298, 0.0944, 0.151], ["O", 0.1832, 0.5898, 0.3894], ["O", 0.8984, 0.5037, 0.827], ["O", 0.8689, 0.081, 0.5099], ["O", 0.6428, 0.4849, 0.9716], ["Hf", 0.2482, 0.1747, 0.8088], ["Ca", 0.2158, 0.9198, 0.3588], ["O", 0.4588, 0.2258, 0.2893], ["Hf", 0.7041, 0.0049, 0.543], ["Ca", 0.4922, 0.1297, 0.0031], ["Ca", 0.4968, 0.3812, 0.2065], ["O", 0.7246, 0.8006, 0.9298], ["O", 0.089, 0.04, 0.4879], ["Hf", 0.5038, 0.0529, 0.2674], ["Hf", 0.9672, 0.9198, 0.495], ["O", 0.8747, 0.2033, 0.7991], ["O", 0.6909, 0.3987, 0.2481], ["O", 0.1377, 0.2298, 0.9282], ["O", 0.7646, 0.9783, 0.6985], ["O", 0.4443, 0.7962, 0.7544], ["O", 0.9032, 0.1371, 0.2113], ["O", 0.3596, 0.0522, 0.3817], ["Ca", 0.0536, 0.961, 0.1123], ["Ca", 0.6786, 0.5607, 0.1466], ["O", 0.203, 0.2949, 0.1621], ["O", 0.9698, 0.7222, 0.8984], ["Hf", 0.2801, 0.1799, 0.2664], ["O", 0.1601, 0.0418, 0.7403], ["Ca", 0.77, 0.3493, 0.8917], ["O", 0.3638, 0.1791, 0.6574], ["Ca", 0.7764, 0.0123, 0.2753], ["Ca", 0.5372, 0.7405, 0.321], ["Ca", 0.8624, 0.457, 0.3519], ["Ca", 0.359, 0.5458, 0.46], ["O", 0.4792, 0.4065, 0.5218], ["O", 0.476, 0.5626, 0.2648], ["O", 0.4117, 0.4439, 0.0507], ["O", 0.5926, 0.2634, 0.9092], ["Ca", 0.9728, 0.5257, 0.0687], ["Hf", 0.0439, 0.6128, 0.7962], ["O", 0.7338, 0.6419, 0.6945], ["Ca", 0.1502, 0.4216, 0.2917], ["Ca", 0.1469, 0.7112, 0.5666], ["Hf", 0.8428, 0.4987, 0.655]]}, "structure_after_r2scan": {"lattice_angstrom": [[11.879, 0.243, 0.064], [0.243, 11.715, -0.254], [0.064, -0.254, 11.907]], "sites_fractional": [["Ca", 0.6203, 0.9105, 0.0551], ["O", 0.1652, 0.7305, 0.7819], ["Hf", 0.8648, 0.8046, 0.0211], ["Ca", 0.582, 0.5166, 0.6483], ["O", 0.3402, 0.7394, 0.9791], ["O", 0.7672, 0.4996, 0.5005], ["O", 0.8059, 0.868, 0.4354], ["Ca", 0.5148, 0.1203, 0.765], ["Hf", 0.5137, 0.4071, 0.9187], ["O", 0.7795, 0.8776, 0.1565], ["Hf", 0.1119, 0.6965, 0.2611], ["O", 0.1597, 0.2806, 0.7081], ["O", 0.0041, 0.57, 0.6275], ["O", 0.9166, 0.351, 0.0382], ["Ca", 0.0428, 0.8985, 0.8166], ["Ca", 0.7784, 0.2323, 0.632], ["Ca", 0.1517, 0.7305, 0.9995], ["O", 0.0057, 0.7808, 0.1327], ["Ca", 0.3443, 0.3698, 0.6802], ["Ca", 0.7873, 0.0421, 0.8581], ["O", 0.7054, 0.6469, 0.3192], ["Ca", 0.1051, 0.3999, 0.5489], ["Ca", 0.7208, 0.7057, 0.5157], ["O", 0.0393, 0.8256, 0.3729], ["Ca", 0.7597, 0.2438, 0.1256], ["O", 0.4605, 0.4852, 0.7841], ["O", 0.0041, 0.3524, 0.3657], ["O", 0.2355, 0.8, 0.2116], ["O", 0.1318, 0.5065, 0.8924], ["Ca", 0.3416, 0.6362, 0.8032], ["Ca", 0.6083, 0.4842, 0.3971], ["O", 0.9186, 0.9541, 0.963], ["O", 0.3645, 0.0527, 0.8833], ["O", 0.0053, 0.8503, 0.6276], ["Ca", 0.99, 0.1693, 0.3688], ["Ca", 0.2461, 0.3942, 0.0055], ["O", 0.7205, 0.3978, 0.7175], ["Ca", 0.8527, 0.7456, 0.2722], ["O", 0.3704, 0.0935, 0.1521], ["O", 0.4925, 0.8855, 0.2062], ["O", 0.2571, 0.5357, 0.6215], ["Ca", 0.7593, 0.6203, 0.8776], ["Ca", 0.4339, 0.7877, 0.5752], ["O", 0.9785, 0.5852, 0.2627], ["O", 0.9367, 0.3364, 0.6123], ["Ca", 0.2564, 0.039, 0.5711], ["Ca", 0.3567, 0.6333, 0.1321], ["Ca", 0.0234, 0.3351, 0.8452], ["Ca", 0.0214, 0.1526, 0.6609], ["O", 0.6019, 0.0136, 0.896], ["Ca", 0.6308, 0.8401, 0.7641], ["O", 0.1618, 0.9175, 0.9814], ["O", 0.6092, 0.0459, 0.3932], ["Ca", 0.3191, 0.9154, 0.0896], ["Ca", 0.2994, 0.8853, 0.8357], ["Ca", 0.4782, 0.2038, 0.4937], ["O", 0.2486, 0.3277, 0.4084], ["Ca", 0.0522, 0.2301, 0.1098], ["O", 0.8203, 0.6421, 0.0711], ["O", 0.143, 0.0982, 0.2507], ["O", 0.6188, 0.1372, 0.611], ["O", 0.1717, 0.5773, 0.1321], ["O", 0.3881, 0.2846, 0.8743], ["O", 0.522, 0.6353, 0.4945], ["O", 0.5991, 0.8616, 0.5628], ["O", 0.2694, 0.853, 0.5196], ["O", 0.6206, 0.0907, 0.1572], ["O", 0.1929, 0.6113, 0.3822], ["O", 0.9078, 0.498, 0.8203], ["O", 0.8516, 0.0811, 0.4943], ["O", 0.6454, 0.5023, 0.9585], ["Hf", 0.2539, 0.1667, 0.8181], ["Ca", 0.2102, 0.934, 0.3572], ["O", 0.4547, 0.2352, 0.2999], ["Hf", 0.6967, 0.9925, 0.541], ["Ca", 0.4847, 0.139, 0.0053], ["Ca", 0.5004, 0.3739, 0.1954], ["O", 0.725, 0.8041, 0.9262], ["O", 0.0798, 0.0477, 0.4936], ["Hf", 0.495, 0.0527, 0.2678], ["Hf", 0.9599, 0.9247, 0.4964], ["O", 0.878, 0.197, 0.7966], ["O", 0.6914, 0.3924, 0.2339], ["O", 0.1515, 0.235, 0.942], ["O", 0.7665, 0.9605, 0.689], ["O", 0.4453, 0.7812, 0.7531], ["O", 0.9002, 0.1314, 0.201], ["O", 0.3493, 0.0665, 0.388], ["Ca", 0.0362, 0.9734, 0.1174], ["Ca", 0.673, 0.5604, 0.1424], ["O", 0.2176, 0.3128, 0.1701], ["O", 0.9689, 0.7147, 0.8984], ["Hf", 0.2793, 0.2018, 0.2834], ["O", 0.1648, 0.0376, 0.7474], ["Ca", 0.7799, 0.354, 0.8911], ["O", 0.3648, 0.1652, 0.663], ["Ca", 0.7667, 0.0239, 0.2793], ["Ca", 0.5363, 0.7355, 0.3289], ["Ca", 0.8585, 0.4628, 0.3339], ["Ca", 0.3532, 0.5151, 0.4572], ["O", 0.4878, 0.3929, 0.5309], ["O", 0.4838, 0.5611, 0.2581], ["O", 0.418, 0.4578, 0.0465], ["O", 0.6186, 0.2726, 0.9669], ["Ca", 0.9776, 0.5372, 0.0642], ["Hf", 0.0497, 0.6059, 0.789], ["O", 0.7359, 0.6391, 0.6917], ["Ca", 0.1401, 0.4449, 0.2905], ["Ca", 0.1491, 0.7108, 0.561], ["Hf", 0.8483, 0.4881, 0.6483]]}, "run_times": ["r²SCAN and HSE06 on the channel's crystal in our DFT code (4 atoms): 11 s on 16 vCPUs (Intel Xeon).", "melt and quench of the insulator on the channel with PET-MAD, 10 runs (287 atoms): 629 to 2,311 s each on 16 vCPUs (AMD EPYC, Intel Xeon).", "r²SCAN relaxation of the stack in our DFT code, 10 runs (377 atoms): 457 to 1,131 s each on 16 vCPUs (AMD EPYC, Intel Xeon).", "melt, quench and vibrations of the glass with PET-MAD, on its energy's gradient, 6 runs (110 atoms): 3,279 to 3,488 s each on 4 vCPUs (AMD EPYC).", "r²SCAN relaxation of the glass in our DFT code, 6 runs (110 atoms): 111 to 725 s each on 16 vCPUs (AMD EPYC).", "levels of the glass in our DFT code, once with HSE06 and twice with dielectric-dependent PBE0, 6 runs (110 atoms): 353 to 1,319 s each on 16 vCPUs (AMD EPYC, Intel Xeon)."]}